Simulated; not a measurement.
{"formula": "NaRuO4", "space_group": "I4_1/a", "property": "magnetic ground state among collinear orders", "method": {"name": "r²SCAN", "program": "dft", "known_error": "On insulators without a U in our tests, it told rightly whether a magnet has a net moment or is an antiferromagnet in 124 of 135, missed measured ordered moments by 0.4 μB on average, and gave an order to 9 of 22 that really have none. Its competing phases and elements may have used any of our builds. Put on one zero, their energies agreed within 0.13 meV per atom in nine of ten, but about one magnetic run in fifty ended in another state."}, "notes": ["The moments are spins alone, and a site's is that within a sphere whose radius is about 0.4 of its atom's shortest bond. That holds only a third to three quarters of a 4d or 5d ion's spin."], "caution": "Some of these results are doubtful; see the notes after them.", "structure": {"origin_choice": 2, "cell": {"a": 5.221, "c": 11.826}, "sites": [["Na", "4a", 0, 0.25, 0.125], ["Ru", "4b", 0, 0.25, 0.625], ["O", "16f", 0.1442, 0.0099, 0.7027]], "relaxed_in": "r²SCAN", "starting_structure": "a calculated one from the Alexandria database"}, "values": {"magnetic_order": "antiferromagnetic", "kind_of_order_is_decided_in_this_method": true, "net_moment_μB_per_formula_unit": 0.0, "site_moments_μB": {"Ru": [0.35, -0.35], "O": [0.08, -0.08]}, "list_of_orders": [{"order": "the ground state's order (spins opposed in all of the Ru–Ru pairs at 3.94 Å and none at 5.22 Å)", "energy_meV_per_magnetic_atom": -12.1}, {"order": "spins opposed in 3/4 of the Ru–Ru pairs at 3.94 Å and half at 5.22 Å", "energy_meV_per_magnetic_atom": -7.6}, {"order": "spins opposed in half of the Ru–Ru pairs at 3.94 Å and all at 5.22 Å", "energy_meV_per_magnetic_atom": -4.3}, {"order": "spins opposed in half of the Ru–Ru pairs at 3.94 Å and none at 5.22 Å", "energy_meV_per_magnetic_atom": -2.1}, {"order": "parallel spins", "energy_meV_per_magnetic_atom": 0}]}, "ground_state": {"method": "r²SCAN", "program": "dft", "energy_above_hull_meV_per_atom": 11}, "notes_on_the_results": {"notes": ["By their coarse meshes of k-points, the list's energies can be several meV off.", "Spins are opposed in all of the Ru–Ru pairs at 3.94 Å and in none at 5.22 Å. The spins form alternating (001) layers, 3.0 Å apart.", "This is the lowest state found from 11 collinear starts. The list's distances and energies, per Ru, are from rougher runs with fewer k-points, on the structure relaxed from parallel spins. With the two compared states relaxed and with the full k-points, this state lies 18.2 meV per Ru below parallel spins. The list leaves out further states, from −1.6 up.", "The starting structure's symmetry leaves electrons in a partly filled degenerate level, so strains that split it were tried too, and led to this state. Parallel spins weren't found with the same distortion, so the small difference between the two may hold more than a coupling of the spins.", "Without a U, the gap in r²SCAN of a compound with moments on an open d shell can be several times too narrow.", "The ground state leaves out spin–orbit coupling, which is strong on Ru, and can change or remove the moments, and with them the order and any gap."]}}